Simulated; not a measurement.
{"material": "Sn(100) on MoO₂(010) (tugarinovite structure)", "family": "metal films on metallic oxides", "design": {"metal": "Sn(100)", "substrate": "MoO2(010)"}, "interface": "Sn(100) on MoO₂(010) (tugarinovite structure)", "metal_structure": "β-tin", "model": "A clean film on a clean face, at 0 K. It is strained to a common cell with at least six of its atoms to a layer, and never to a smaller one or a multiple of that, even where the two lattices match, so it usually meets the face at many different sites. The work of adhesion is the work to part them, or twice the metal's surface energy if that is less. The contact angle follows from it by the Young–Dupré equation.", "method": "r²SCAN+rVV10 with PAW at 450 eV, in the DFT code. The learned potential PET-MAD searched for the face's reconstruction and the film's placing, and DFT relaxed the lowest that it found, with the ceramic's lower half held and the film's outer layers rigid. There is no dipole correction. Each material's crystal and surface energy, and an insulator's band edges, were calculated once beforehand, and aren't among this design's timed runs.", "check_against_measurements": {"summary": "No measurement of wetting was found for these crystals, so the values are unchecked. On insulating oxides and halides, the same method's changes were 0.73 J/m² off, against 0.84 for predicting none.", "properties": {}}, "known_limit": "There is no Hubbard U, and no spin unless the metal is a magnet, so the oxide's metal ions at the cut face may be poorly described.", "work_of_adhesion_J_per_m2": 0.65, "work_to_part_J_per_m2": 0.65, "work_to_part_before_sides_relax_J_per_m2": 0.79, "work_to_part_by_PET_MAD_J_per_m2": 0.16, "given_back_as_sides_relax_J_per_m2": {"film": 0.04, "ceramic": 0.11}, "contact_angle_degrees": 85, "metal_surface_energy_J_per_m2": 0.59, "ceramic_surface_energy_mean_of_both_faces_J_per_m2": 2.05, "first_layer_above_highest_ceramic_atom_angstrom": 2.21, "first_layer_to_nearest_ceramic_atom": {"Sn–O": {"least_angstrom": 2.3, "mean_angstrom": 2.69, "film_atoms": 6, "film_atoms_near_the_least": 4, "near_means_within_angstrom": 0.35}, "Sn–Mo": {"least_angstrom": 3.89, "mean_angstrom": 4.04, "film_atoms": 6, "film_atoms_near_the_least": 5, "near_means_within_angstrom": 0.35}}, "in_the_top_angstrom_of_a_cell_of_the_bare_face": "2 O", "area_angstrom2": 53.7, "film_principal_strains": [0.0092, -0.0415], "angle_as_laid_between_film_shortest_in_plane_bond_and_face_shortest_repeat_degrees": 43.4, "k_mesh": [5, 3, 1], "crystals": ["MoO₂ is indexed in P21/c, with a = 5.522 Å, b = 4.864 Å, c = 5.625 Å, β = 120.2°, as DFT relaxed it. It started from the Materials Project's entry mp-559140, which PET-MAD relaxed first."], "structure_relaxed_by_PET_MAD": {"cell_angstrom": [[-5.625, 0.0, 0.0], [-0.076, -9.549, 0.0], [0.0, 0.0, 32.268]], "elements": ["O", "O", "O", "O", "Mo", "Mo", "Mo", "Mo", "O", "O", "O", "O", "O", "O", "O", "O", "Mo", "Mo", "Mo", "Mo", "O", "O", "O", "O", "O", "O", "O", "O", "Mo", "Mo", "Mo", "Mo", "O", "O", "O", "O", "O", "O", "O", "O", "Mo", "Mo", "Mo", "Mo", "O", "O", "O", "O", "Sn", "Sn", "Sn", "Sn", "Sn", "Sn", "Sn", "Sn", "Sn", "Sn", "Sn", "Sn", "Sn", "Sn", "Sn", "Sn", "Sn", "Sn", "Sn", "Sn", "Sn", "Sn", "Sn", "Sn"], "positions_angstrom": [[-1.287, -2.346, 5.5], [-4.137, -7.12, 5.5], [-0.783, -9.082, 5.949], [-3.558, -4.307, 5.949], [-4.908, -8.257, 6.766], [-2.057, -3.482, 6.766], [-0.855, -1.171, 6.934], [-3.706, -5.946, 6.934], [-4.733, -0.58, 7.657], [-1.958, -5.354, 7.657], [-3.249, -7.668, 7.828], [-0.398, -2.894, 7.828], [-3.189, -2.933, 8.226], [-0.414, -7.707, 8.226], [-2.015, -0.525, 8.269], [-4.865, -5.299, 8.269], [-3.651, -1.298, 9.26], [-0.876, -6.073, 9.26], [-2.044, -8.239, 9.29], [-4.818, -3.465, 9.29], [-3.716, -9.022, 10.223], [-0.866, -4.247, 10.223], [-2.472, -6.62, 10.324], [-5.246, -1.846, 10.324], [-2.448, -1.857, 10.665], [-5.299, -6.633, 10.664], [-0.903, -9.011, 10.76], [-3.677, -4.236, 10.758], [-4.851, -8.265, 11.663], [-2.002, -3.488, 11.664], [-0.854, -1.287, 11.728], [-3.706, -6.061, 11.725], [-4.819, -0.541, 12.747], [-2.045, -5.314, 12.744], [-3.288, -7.674, 12.83], [-0.439, -2.9, 12.836], [-3.188, -2.936, 13.204], [-0.409, -7.713, 13.206], [-1.981, -0.526, 13.226], [-4.832, -5.298, 13.221], [-3.674, -1.239, 14.064], [-0.899, -6.014, 14.058], [-2.082, -8.231, 14.135], [-4.855, -3.459, 14.141], [-3.43, -9.217, 15.301], [-0.574, -4.456, 15.302], [-1.488, -7.072, 15.597], [-4.255, -2.3, 15.603], [-6.706, -10.607, 17.886], [-6.702, -13.794, 17.48], [-6.769, -16.958, 17.881], [-3.928, -12.053, 17.895], [-3.907, -15.266, 17.859], [-3.937, -18.464, 17.46], [-3.91, -9.092, 20.874], [-3.94, -12.293, 20.942], [-3.961, -15.479, 20.774], [-6.726, -10.273, 20.791], [-6.75, -13.478, 20.87], [-6.776, -16.626, 20.939], [-6.732, -10.896, 23.834], [-6.757, -14.079, 23.834], [-6.782, -17.262, 23.834], [-3.926, -11.692, 23.834], [-3.951, -14.874, 23.834], [-3.976, -18.057, 23.834], [-3.907, -9.304, 26.768], [-3.932, -12.487, 26.768], [-3.957, -15.67, 26.768], [-6.726, -10.1, 26.768], [-6.751, -13.283, 26.768], [-6.776, -16.466, 26.768]]}, "structure_relaxed_by_DFT": {"cell_angstrom": [[-5.625, 0.0, 0.0], [-0.076, -9.549, 0.0], [0.0, 0.0, 32.268]], "elements": ["O", "O", "O", "O", "Mo", "Mo", "Mo", "Mo", "O", "O", "O", "O", "O", "O", "O", "O", "Mo", "Mo", "Mo", "Mo", "O", "O", "O", "O", "O", "O", "O", "O", "Mo", "Mo", "Mo", "Mo", "O", "O", "O", "O", "O", "O", "O", "O", "Mo", "Mo", "Mo", "Mo", "O", "O", "O", "O", "Sn", "Sn", "Sn", "Sn", "Sn", "Sn", "Sn", "Sn", "Sn", "Sn", "Sn", "Sn", "Sn", "Sn", "Sn", "Sn", "Sn", "Sn", "Sn", "Sn", "Sn", "Sn", "Sn", "Sn"], "positions_angstrom": [[-1.287, -2.346, 5.5], [-4.137, -7.12, 5.5], [-0.783, -9.082, 5.949], [-3.558, -4.307, 5.949], [-4.908, -8.257, 6.766], [-2.057, -3.482, 6.766], [-0.855, -1.171, 6.934], [-3.706, -5.946, 6.934], [-4.733, -0.58, 7.657], [-1.958, -5.354, 7.657], [-3.249, -7.668, 7.828], [-0.398, -2.894, 7.828], [-3.189, -2.933, 8.226], [-0.414, -7.707, 8.226], [-2.015, -0.525, 8.269], [-4.865, -5.299, 8.269], [-3.651, -1.298, 9.26], [-0.876, -6.073, 9.26], [-2.044, -8.239, 9.29], [-4.818, -3.465, 9.29], [-3.716, -9.022, 10.223], [-0.866, -4.247, 10.223], [-2.472, -6.62, 10.324], [-5.246, -1.846, 10.324], [-2.456, -1.84, 10.692], [-5.309, -6.615, 10.69], [-0.922, -9.017, 10.781], [-3.697, -4.241, 10.78], [-4.864, -8.252, 11.67], [-2.014, -3.476, 11.674], [-0.83, -1.317, 11.714], [-3.686, -6.089, 11.712], [-4.769, -0.524, 12.729], [-1.998, -5.298, 12.726], [-3.257, -7.73, 12.788], [-0.406, -2.959, 12.795], [-3.173, -2.94, 13.291], [-0.393, -7.72, 13.29], [-1.843, -0.632, 13.327], [-4.7, -5.404, 13.322], [-3.597, -1.157, 14.045], [-0.828, -5.939, 14.038], [-2.13, -8.358, 14.104], [-4.902, -3.582, 14.114], [-3.277, -9.32, 15.424], [-0.436, -4.565, 15.417], [-1.521, -7.08, 15.47], [-4.291, -2.295, 15.475], [-6.762, -10.74, 17.653], [-6.63, -13.926, 17.656], [-6.771, -17.102, 17.754], [-3.962, -11.866, 17.788], [-3.832, -15.072, 17.648], [-3.938, -18.272, 17.613], [-3.891, -9.138, 20.695], [-3.911, -12.338, 20.778], [-3.908, -15.495, 20.572], [-6.709, -10.248, 20.579], [-6.724, -13.422, 20.703], [-6.726, -16.589, 20.754], [-6.709, -10.867, 23.66], [-6.734, -14.05, 23.66], [-6.76, -17.233, 23.66], [-3.903, -11.663, 23.66], [-3.928, -14.846, 23.66], [-3.954, -18.028, 23.66], [-3.884, -9.275, 26.594], [-3.909, -12.458, 26.594], [-3.935, -15.641, 26.594], [-6.703, -10.071, 26.594], [-6.728, -13.254, 26.594], [-6.754, -16.437, 26.594]]}, "run_times": ["search of a film's placings with PET-MAD (72 atoms): 54 s on 16 vCPUs (AMD EPYC).", "r²SCAN+rVV10 relaxation of a slab, 5 runs (24 to 72 atoms): 35 to 398 s each on 16 vCPUs (AMD EPYC, Intel Xeon)."]}